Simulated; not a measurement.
{"formula": "ZrCoRu2B", "space_group": "P4/mmm", "property": "magnetic moments under pressure", "method": {"name": "r²SCAN, from cells of slightly less and more volume with the shape and atoms relaxed, at 0 K", "program": "dft", "known_error": "In our tests of r²SCAN on three strongly magnetic metals, the net moment's fall with pressure was within 12% of the measured one in two of them, but three times too small in YFe₂, and in 29 crystals whose d ln m/d ln V was 1 or more, another meta-GGA found no magnetic order in half, and typically differed by a factor of two in the rest."}, "notes": ["The remaining notes are on the crystal's structure and ground state.", "r²SCAN puts the magnetic metals Cr, Fe and Co too low in energy beside many of their compounds, so one that has been made can seem unstable, most of all where that element is among its competing phases.", "r²SCAN can give a metal moments that are too large, or that the real one lacks, and can choose the wrong order."], "values": {"log_moment_slope_with_log_volume": 2.46, "hydrostatic_bulk_modulus_GPa": 223}, "structure": {"cell": {"a": 4.127, "c": 3.865}, "sites": [["Zr", "1a", 0, 0, 0], ["Co", "1c", 0.5, 0.5, 0], ["Ru", "2e", 0, 0.5, 0.5], ["B", "1d", 0.5, 0.5, 0.5]], "relaxed_in": "r²SCAN", "starting_structure": "a calculated one from the Alexandria database"}, "ground_state": {"method": "r²SCAN", "program": "dft", "energy_above_hull_meV_per_atom": 49, "magnetic_order": "antiferromagnetic"}, "notes_on_the_results": {"notes": ["With 2% less and more volume (steps of 0.02 in ln V), and the shape and atoms relaxed, in the same magnetic order, the pressure changes by +4.65 and −4.26 GPa, which is a bulk modulus of 223 GPa. Each 1% of volume changes a by 0.32% and c by 0.36%.", "The integral of the spin density's size, which is 0.34 μB per atom, changes by −5.04% when squeezed and by +4.78% when stretched, so d ln m/d ln V is 2.46."]}, "run_times": {"this_property": ["r²SCAN relaxation in a fixed cell, 5 runs (10 atoms, 648 k-points, spin-polarised, 1 step): 7 to 20 s each on 16 vCPUs, summing to 48 s."]}}